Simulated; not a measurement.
{"formula": "BaCuMgF7", "space_group": "P2_1/c", "property": "phonon spectrum", "method": {"name": "harmonic phonons by finite displacements in r²SCAN", "program": "The DFT code for the forces and phonopy 4.13 for the interpolation, with our own scripts for the force constants and sums", "known_error": "In our tests of r²SCAN on magnetic insulators, mostly with a U, the highest optical frequency at Γ, without any longitudinal shift, was typically 1% from the measured one and at worst 35% (17 crystals), and the entropy, which lacks the spins' part, up to 22% too low (4)."}, "notes": ["The force constants are from frozen waves at 8 distinct wavevectors, on a superlattice that is at least 10 Å across.", "The LO–TO splitting is from Born charges and ε∞ found by perturbation theory with PBEsol+U, on the crystal as relaxed in PBEsol+U, with a U of 7 eV on Cu, so the longitudinal modes and the highest frequency are less sure than the rest.", "The optical frequencies at Γ are without the shift of the longitudinal modes.", "The sums over the modes are given whether or not the crystal survives to each temperature, and leave out anharmonicity, thermal expansion and the spins' part.", "An instability between the calculated wavevectors could be missed, as could a weak one to a uniform strain.", "The Debye temperature is that of a Debye spectrum with the same mean frequency, and can lie far from the usual one, which rests on the sound waves.", "The dispersion's lines are in the reciprocal axes of the conventional cell, and run from Γ up to the wave that doubles the primitive cell. A point with * is interpolated, which is least sure for the lowest branches, and can make a real mode imaginary. At ζ = 0 the longitudinal modes have their shift for that direction. Only the lowest and the highest modes are listed, and … stands for the rest.", "Wavevectors q are in the reciprocal axes of the conventional cell.", "The remaining notes are on the crystal's structure and ground state.", "r²SCAN can choose the wrong magnetic order, or give one to a crystal that really has none."], "caution": "The crystal's structure or ground state is in some doubt; see the notes after the results.", "values": {"has_imaginary_modes": false, "highest_frequency_cm-1": 579, "optical_frequencies_at_gamma_cm-1": [67, 70, 75, 82, 86, 87, 87, 91, 93, 93, 95, 104, 108, 109, 110, 117, 122, 123, 132, 134, 137, 140, 144, 147, 147, 149, 156, 165, 169, 169, 170, 182, 183, 183, 184, 189, 194, 202, 204, 212, 212, 213, 213, 220, 220, 224, 226, 238, 239, 241, 244, 249, 253, 255, 258, 262, 263, 266, 268, 269, 279, 281, 283, 287, 289, 292, 302, 304, 305, 306, 315, 315, 320, 320, 329, 333, 334, 337, 340, 357, 364, 368, 370, 371, 372, 381, 384, 395, 399, 410, 410, 412, 419, 421, 431, 431, 446, 466, 470, 474, 483, 488, 490, 493, 499, 503, 505, 507, 508, 511, 512, 523, 535, 542, 547, 567, 571], "highest_longitudinal_frequency_at_gamma_cm-1": 574, "frequencies_at_zone_boundary_cm-1": {"q = (0, 1/2, 0)": [43, 43, 51, 51, 68, 68, 79, 79, 88, 88, 90, 90, 95, 95, 106, 106, 109, 109, 122, 122, 130, 130, 135, 135, 140, 140, 147, 147, 156, 156, 163, 163, 173, 173, 176, 176, 184, 184, 196, 196, 204, 204, 209, 209, 215, 215, 218, 218, 234, 234, 241, 241, 242, 242, 247, 247, 256, 256, 265, 265, 270, 270, 272, 272, 283, 283, 292, 292, 298, 298, 305, 305, 309, 309, 316, 316, 321, 321, 338, 338, 344, 344, 358, 358, 366, 366, 377, 377, 387, 387, 404, 404, 413, 413, 424, 424, 426, 426, 431, 431, 478, 478, 480, 480, 489, 489, 499, 499, 503, 503, 507, 507, 512, 512, 538, 538, 555, 555, 569, 569], "q = (0, 0, 1/2)": [47, 47, 48, 48, 76, 76, 84, 84, 88, 88, 90, 90, 96, 96, 102, 102, 111, 111, 117, 117, 130, 130, 140, 140, 144, 144, 150, 150, 162, 162, 163, 163, 168, 168, 177, 177, 184, 184, 190, 190, 198, 198, 204, 204, 217, 217, 218, 218, 231, 231, 234, 234, 247, 247, 256, 256, 257, 257, 259, 259, 267, 267, 270, 270, 287, 287, 291, 291, 302, 302, 305, 305, 308, 308, 315, 315, 320, 320, 334, 334, 351, 351, 355, 355, 370, 370, 371, 371, 380, 380, 402, 402, 410, 410, 420, 420, 426, 426, 437, 437, 463, 463, 480, 480, 489, 489, 493, 493, 506, 506, 510, 510, 526, 526, 532, 532, 558, 558, 579, 579], "q = (0, 1/2, 1/2)": [56, 56, 62, 62, 62, 62, 74, 74, 90, 90, 95, 95, 100, 100, 101, 101, 111, 111, 127, 127, 130, 130, 135, 135, 147, 147, 148, 148, 150, 150, 156, 156, 169, 169, 173, 173, 182, 182, 184, 184, 204, 204, 210, 210, 216, 216, 226, 226, 233, 233, 233, 233, 247, 247, 249, 249, 260, 260, 264, 264, 267, 267, 273, 273, 280, 280, 290, 290, 302, 302, 303, 303, 310, 310, 315, 315, 320, 320, 338, 338, 354, 354, 354, 354, 362, 362, 373, 373, 395, 395, 399, 399, 413, 413, 417, 417, 429, 429, 429, 429, 468, 468, 481, 481, 490, 490, 491, 491, 506, 506, 511, 511, 530, 530, 536, 536, 550, 550, 574, 574], "q = (1/2, 0, 0)": [64, 66, 69, 74, 74, 79, 82, 84, 85, 92, 94, 98, 102, 109, 110, 114, 117, 118, 122, 123, 124, 125, 132, 138, 144, 145, 147, 150, 155, 156, 158, 160, 162, 162, 174, 176, 177, 180, 184, 184, 205, 208, 209, 212, 220, 221, 223, 227, 227, 231, 231, 239, 241, 242, 249, 252, 253, 254, 255, 257, 272, 273, 275, 276, 280, 288, 288, 288, 293, 305, 306, 306, 313, 314, 316, 317, 321, 323, 326, 328, 340, 350, 354, 362, 367, 368, 374, 376, 380, 387, 390, 391, 406, 410, 413, 417, 426, 436, 437, 437, 467, 472, 474, 489, 492, 496, 502, 502, 506, 513, 515, 520, 523, 530, 535, 535, 544, 546, 548, 558], "q = (1/2, 0, 1/2)": [66, 66, 73, 73, 79, 79, 80, 80, 89, 89, 94, 94, 100, 100, 113, 113, 121, 121, 123, 123, 128, 128, 132, 132, 142, 142, 149, 149, 153, 153, 157, 157, 164, 164, 173, 173, 178, 178, 180, 180, 207, 207, 213, 213, 220, 220, 226, 226, 234, 234, 235, 235, 241, 241, 247, 247, 252, 252, 258, 258, 271, 271, 279, 279, 288, 288, 289, 289, 296, 296, 302, 302, 312, 312, 317, 317, 322, 322, 326, 326, 350, 350, 354, 354, 368, 368, 377, 377, 379, 379, 392, 392, 407, 407, 421, 421, 424, 424, 442, 442, 469, 469, 483, 483, 491, 491, 508, 508, 511, 511, 518, 518, 522, 522, 530, 530, 544, 544, 559, 559], "q = (1/2, 1/2, 0)": [66, 66, 68, 68, 75, 75, 80, 80, 85, 85, 101, 101, 104, 104, 111, 111, 113, 113, 126, 126, 130, 130, 137, 137, 144, 144, 152, 152, 154, 154, 157, 157, 165, 165, 171, 171, 183, 183, 189, 189, 202, 202, 208, 208, 215, 215, 224, 224, 236, 236, 237, 237, 243, 243, 250, 250, 255, 255, 259, 259, 263, 263, 277, 277, 279, 279, 290, 290, 298, 298, 307, 307, 312, 312, 316, 316, 323, 323, 328, 328, 343, 343, 354, 354, 369, 369, 376, 376, 379, 379, 389, 389, 414, 414, 425, 425, 432, 432, 440, 440, 460, 460, 473, 473, 496, 496, 503, 503, 509, 509, 520, 520, 529, 529, 536, 536, 544, 544, 551, 551], "q = (1/2, 1/2, 1/2)": [67, 67, 71, 71, 78, 78, 83, 83, 83, 83, 93, 93, 102, 102, 104, 104, 121, 121, 123, 123, 134, 134, 135, 135, 144, 144, 148, 148, 150, 150, 158, 158, 167, 167, 176, 176, 182, 182, 185, 185, 204, 204, 205, 205, 218, 218, 221, 221, 237, 237, 239, 239, 246, 246, 248, 248, 255, 255, 262, 262, 268, 268, 272, 272, 285, 285, 289, 289, 295, 295, 301, 301, 314, 314, 314, 314, 324, 324, 327, 327, 345, 345, 353, 353, 370, 370, 373, 373, 381, 381, 387, 387, 416, 416, 424, 424, 435, 435, 441, 441, 461, 461, 472, 472, 493, 493, 507, 507, 513, 513, 521, 521, 526, 526, 529, 529, 550, 550, 550, 550]}, "dispersion_cm-1": {"(ζ, 0, 0)": {"ζ = 0": [0, 0, 0, 67, 70, 75, 82, 86, 87, 91, 93, 93, 95, 95, 104, 108, 110, "…", 542, 543, 547, 571, 571], "ζ = 1/4*": [40, 44, 65, 68, 71, 76, 78, 86, 89, 90, 91, 96, 102, 104, 107, "…", 538, 544, 545, 561, 563], "ζ = 1/2": [64, 66, 69, 74, 74, 79, 82, 84, 85, 92, 94, 98, 102, 109, 110, "…", 535, 544, 546, 548, 558]}, "(0, ζ, 0)": {"ζ = 0": [0, 0, 0, 68, 70, 75, 82, 87, 87, 87, 91, 93, 95, 102, 105, 108, 109, "…", 542, 547, 561, 567, 571], "ζ = 1/4*": [22, 27, 40, 60, 68, 74, 81, 81, 87, 88, 91, 92, 95, 96, 105, "…", 545, 546, 564, 564, 570], "ζ = 1/2": [43, 43, 51, 51, 68, 68, 79, 79, 88, 88, 90, 90, 95, 95, 106, 106, 109, 109, 122, 122, 130, 130, 135, 135, 140, 140, 147, 147, 156, 156, "…", 507, 507, 512, 512, 538, 538, 555, 555, 569, 569]}, "(0, 0, ζ)": {"ζ = 0": [0, 0, 0, 67, 70, 75, 82, 86, 87, 91, 93, 93, 93, 95, 104, 108, 110, "…", 542, 547, 564, 571, 574], "ζ = 1/4*": [24, 25, 45, 65, 66, 72, 80, 82, 88, 91, 92, 94, 96, 98, 105, "…", 538, 551, 563, 575, 576], "ζ = 1/2": [47, 47, 48, 48, 76, 76, 84, 84, 88, 88, 90, 90, 96, 96, 102, 102, 111, 111, 117, 117, 130, 130, 140, 140, 144, 144, 150, 150, 162, 162, "…", 510, 510, 526, 526, 532, 532, 558, 558, 579, 579]}}, "density_of_states": {"bin_width_cm-1": 40, "percent_of_modes": [0, 5, 10, 10, 8, 10, 10, 10, 6, 7, 6, 3, 8, 5, 1]}, "mean_frequency_cm-1": 281, "mean_frequency_by_element_cm-1": {"Ba": 97, "Cu": 286, "Mg": 343, "F": 298}, "debye_temperature_of_the_mean_frequency_K": 539, "widest_gap_cm-1": 13, "branch_groups": [{"branches": 100, "range_cm-1": [0, 447], "kinetic_energy_percent": {"F": 70, "Ba": 12}}, {"branches": 20, "range_cm-1": [460, 579], "kinetic_energy_percent": {"F": 71, "Cu": 16, "Mg": 13}}], "zero_point_energy_meV_per_atom": 52.3, "vibrational_free_energy_meV_per_atom": {"50 K": 52, "100 K": 50, "200 K": 39, "298 K": 18, "600 K": -82, "1000 K": -273}, "vibrational_entropy_J_per_K_mol_atoms": {"50 K": 1.7, "100 K": 6.2, "200 K": 15.8, "298 K": 23.5, "600 K": 39.4, "1000 K": 51.7}, "isochoric_heat_capacity_J_per_K_mol_atoms": {"50 K": 3.7, "100 K": 9.8, "200 K": 17.6, "298 K": 21.0, "600 K": 23.8, "1000 K": 24.5}, "isochoric_specific_heat_at_298_K_J_per_g_K": 0.585, "mean_on_site_force_constant_N_per_m": {"Ba": 93, "Cu": 406, "Mg": 193, "F": 119}, "rms_displacement_along_one_axis_at_298_K_Å": {"Ba": 0.093, "Cu": 0.076, "Mg": 0.085, "F": 0.104}, "rms_displacement_along_one_axis_at_0_K_Å": {"Ba": 0.038, "Cu": 0.038, "Mg": 0.051, "F": 0.062}, "rms_displacement_by_axis_at_298_K_Å": {"Ba": {"a": 0.096, "b": 0.091, "c": 0.093}, "Cu": {"a": 0.077, "b": 0.075, "c": 0.075}, "Mg": {"a": 0.088, "b": 0.085, "c": 0.083}, "F": {"a": 0.106, "b": 0.102, "c": 0.103}}}, "structure": {"cell": {"a": 5.483, "b": 9.752, "c": 9.509, "beta": 93.07}, "sites": [["Ba", "4e", 0.2385, 0.1804, -0.0005], ["Cu", "4e", 0.3052, 0.6147, 0.1869], ["Mg", "4e", 0.1976, 0.6041, 0.8108], ["F", "4e", 0.0285, 0.7124, 0.2496], ["F", "4e", 0.1199, 0.5423, 0.6256], ["F", "4e", 0.131, 0.0451, 0.6316], ["F", "4e", 0.2411, 0.6905, 0.0024], ["F", "4e", 0.3818, 0.5454, 0.3649], ["F", "4e", 0.3935, 0.0529, 0.3747], ["F", "4e", 0.4764, 0.7216, 0.7467]], "relaxed_in": "r²SCAN", "starting_structure": "a calculated one from the Materials Project"}, "ground_state": {"method": "r²SCAN", "program": "dft", "energy_above_hull_meV_per_atom": 0, "magnetic_order": "antiferromagnetic"}, "notes_on_the_results": {"notes": ["The zone's boundary is listed only where a wave doubles the cell. The softest mode there has 45% of its kinetic energy on Ba, 34% on F and 16% on Cu.", "The forces are those of its calculated antiferromagnetic order at 0 K.", "The remaining notes are on the crystal's structure and ground state.", "Without a U, the gap in r²SCAN of a compound with moments on an open d shell can be several times too narrow."]}, "run_times": {"this_property": ["r²SCAN single point, 271 runs (spin-polarised): from 32 s (40 atoms, 64 k-points) to 7.4 min (80 atoms, 32 k-points) on 16 vCPUs, summing to 14 h.", "PBEsol+U single point (40 atoms, 20 k-points, spin-polarised): 63 s on 4 vCPUs (Intel Xeon).", "PBEsol+U single point (40 atoms, 84 k-points, spin-polarised): 69 s on 16 vCPUs (Intel Xeon).", "PBEsol+U relaxation (40 atoms, 20 k-points, spin-polarised, 5 steps): 18 s on 16 vCPUs (AMD EPYC).", "PBEsol+U single point with band energies, 2 runs (40 atoms, 84 k-points, spin-polarised): 2.0 min (bands at 34 k-points) and 4.0 min (bands at 75 k-points) on 16 vCPUs (Intel Xeon).", "PBEsol+U DFPT permittivity and Born charges with their ground state (40 atoms, 54 k-points, further k-points of its own for the field's response, spin-polarised): 6.0 min on 16 vCPUs (Intel Xeon).", "phonopy, phonon spectrum and thermal properties from given force constants (40 atoms): 33 s on 4 vCPUs (Intel Xeon).", "phonopy, phonon density of states from given force constants (40 atoms): 5 s on 4 vCPUs (Intel Xeon).", "phonopy, phonon dispersion from given force constants (40 atoms): 3 s on 4 vCPUs (Intel Xeon).", "Together these used 227 vCPU-hours."]}}